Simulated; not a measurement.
{"formula": "Ag3PuBr7", "space_group": "Cm", "property": "magnetic ground state among collinear orders", "method": {"name": "r²SCAN+U (U = 1 eV on Pu)", "program": "dft", "known_error": "Our tests don't give its error for the magnetic order of a compound of Np or Pu, and it can choose the wrong order, or give one to a crystal that really has none. Its competing phases and elements may have used any of our builds. Put on one zero, their energies agreed within 0.13 meV per atom in nine of ten, but about one magnetic run in fifty ended in another state."}, "notes": ["The moments are spins alone, and a site's is that within a sphere whose radius is about 0.4 of its atom's shortest bond.", "A label such as Br2 counts that element's sites, in the structure's order.", "The values with spin–orbit coupling rest on a further run, with no atom moved and the spins started along c. All the others leave it out. A small change in an actinide's spin doesn't show that the coupling matters little.", "The moments on plutonium are the spins alone, without the orbital moment, which opposes the spin and is usually as large or larger. The real moments on plutonium, and their order, may be quite different, or they may vanish. With five 5f electrons plutonium's real moment is about 1 μB at most, and with six it is zero, so a larger spin here doesn't mean a larger real moment."], "caution": "Some of these results are doubtful; see the notes after them.", "values": {"magnetic_order": "antiferromagnetic", "kind_of_order_is_decided_in_this_method": false, "net_moment_μB_per_formula_unit": 0.0, "site_moments_μB": {"Pu": [4.17, -4.17], "Br2": [0.03, -0.03], "Br4": [0.05, -0.05], "Br5": [0.04, -0.04]}, "with_spin_orbit": {"sizes_of_spin_moments_μB": {"Pu": 3.94}}, "without_it_on_the_same_k_points": {"sizes_of_spin_moments_μB": {"Pu": 4.17}}, "list_of_orders": [{"order": "the ground state's order (spins opposed in all of the Pu–Pu pairs at 7.14 Å and half at 7.74 Å)", "energy_meV_per_magnetic_atom": -1.4}, {"order": "spins opposed in none of the Pu–Pu pairs at 7.14 Å and half at 7.74 Å", "energy_meV_per_magnetic_atom": -0.9}, {"order": "spins opposed in all of the Pu–Pu pairs at 7.14 Å and none at 7.74 Å", "energy_meV_per_magnetic_atom": -0.4}, {"order": "parallel spins", "energy_meV_per_magnetic_atom": 0}]}, "structure": {"cell": {"a": 12.662, "b": 8.91, "c": 7.143, "beta": 109.05}, "sites": [["Ag", "2a", 0, 0, 0], ["Ag", "4b", 0.1742, 0.2715, 0.7054], ["Pu", "2a", 0.6565, 0, 0.2729], ["Br", "2a", 0.1621, 0, 0.8395], ["Br", "2a", 0.5305, 0, 0.5332], ["Br", "2a", 0.778, 0, 0.997], ["Br", "4b", 0.0006, 0.2966, 0.0494], ["Br", "4b", 0.3052, 0.2825, 0.4756]], "relaxed_in": "r²SCAN+U (U = 1 eV on Pu)", "starting_structure": "a calculated one from the Alexandria database"}, "ground_state": {"method": "r²SCAN+U", "program": "dft", "energy_above_hull_meV_per_atom": 64}, "notes_on_the_results": {"notes": ["By their coarse meshes of k-points, the list's energies can be several meV off.", "The crystal's relaxation moved far from the starting structure.", "The magnetic order is undecided, since the lowest states are too close to rank with confidence. One of them has a net moment of 4.0 μB per formula unit, and the values are for another. Spins are opposed in all of the Pu–Pu pairs at 7.14 Å and in half at 7.74 Å. The spins form alternating (1 1 −1) layers, 5.5 Å apart. With its spins parallel, the net moment is 4.00 μB per formula unit, which counts the spin outside the spheres too.", "This is the lowest state found from ten collinear starts. The list's distances and energies, per Pu, are from rougher runs with fewer k-points, on the structure relaxed from parallel spins. With the full k-points, and relaxed only where that promised a gain, this state lies 1.0 meV per Pu below parallel spins. Relaxing this order promised next to no gain, so its structure is the one to which the parallel start relaxed. The list leaves out further states, from +0.8 up.", "The electrons with a U may settle in several states, and this is the lowest that a search found in this cell.", "The ground state's band edges weren't searched for again with spin–orbit coupling, so its gap with that may be too wide."]}}